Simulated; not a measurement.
{"material": "amorphous Ge₄₉Te₃₂Se₁₉", "family": "infrared chalcogenide glasses", "design": {"base": "Ge", "second": "Te", "second_percent": 32, "third": "Se", "third_percent": 19, "fourth": null, "fourth_percent": 0}, "nominal_atomic_percent": {"Ge": 49.0, "Se": 19.0, "Te": 32.0}, "method": "A learned potential (a NEP) cooled 6 melts of about 100 atoms (starting temperature 1200 K) at 0.7 to 2.1 K/ps, under 0.3 GPa, and another, PET-MAD, annealed them. r²SCAN+rVV10 then relaxed each glass's atoms and volume at 0 K. The melts were cooled under a load, which was chosen to bring six trial glasses near their measured densities. So fast a quench leaves more disorder than a real glass has, and the composition may really crystallise or unmix. The cells were relaxed in r²SCAN+rVV10 at one k-point, without spin, first by VASP and then more tightly by our DFT code, which moved a cell's atoms by up to 0.15 Å. The density, the neighbours, the spectrum and HSE06's levels are our DFT code's, of the cells as it left them. The moduli, the formation energy and any dielectric constant are VASP's, of the cells as VASP had left them. A cell counts as relaxed if no force is over 0.15 eV/Å. A learned potential proposes how the ions follow a strain or a field, and directions in which it slides are pinned. That can leave one cell's modulus a fifth too high. The moduli are Voigt's averages, an upper bound. Neighbours are counted within 0.4 Å of the sum of their covalent radii but not across four-membered rings, and their means are over the atoms. The mean bond length averages each kind of bond's median. The formation energy is from the elements' crystals and molecules, whose runs had their own cutoff and k-meshes, with no correction. The electrons' responses are plain r²SCAN's. The spectrum is our DFT code's, of independent electrons on a 2×2×2 mesh, with the empty bands raised by HSE06's shift. Tauc's line is fitted where α is 100,000 to 400,000 per cm. The index is at 1550 nm, from that spectrum alone. The index leaves out the defects' absorption, below the Tauc gap or under 0.25 eV in r²SCAN. A nearly gapless cell's index can be a fifth from the others'. The gap between a cell's HSE06 levels is left out where its gap at Γ in r²SCAN+rVV10 is under 0.25 eV, as such a cell may have a lower state with spin. In plain r²SCAN the mean gap of the cells whose HSE06 gaps are given is 0.36 eV at Γ, but 0.17 eV on the spectrum's mesh, so a gap at Γ can overstate a cell's band gap.", "check_against_measurements": {"summary": "Against measurements on chalcogenide films and glasses, this method's mean error, and its root-mean-square error in a change, were: density 3% low and 4% (32 cases, and 1 with no value); Young's modulus 14% low and 20% (32 cases); index 7% high and 11% (18 cases); dielectric constant κ 4% high and 24% (8 cases, and 2 with no value); Tauc gap 22% low and 29% (27 cases). Over amorphous materials of all sorts, they were 1% high and 2% for 50 bond lengths, and 1% high and 13% for 53 coordination numbers. Between like materials the Tauc gap did no better than predicting no change. There were too few cases to judge dielectric constant κ. No formation energy or thermal conductivity was compared. The check didn't have our DFT code's relaxation, spectra and levels, so the errors with those are untested.", "properties": {"density": {"bar": "met", "least_change_taken_as_resolved": "10%"}, "Young's modulus": {"bar": "missed, with an error in a change of 20%, against a bar of 13% and 44% for predicting no change", "least_change_taken_as_resolved": "22%"}, "refractive index": {"bar": "missed, with an error in a change of 11%, against a bar of 3.5% and 22% for predicting no change", "least_change_taken_as_resolved": "13%"}, "mean bond length": {"bar": "missed, with an error in a change of 2.7% among films, against a bar of 2% and 22% for predicting no change", "least_change_taken_as_resolved": "4%"}, "mean coordination number": {"bar": "missed, with an error in a change of 13% (15% among films), against a bar of 10% and 69% for predicting no change", "least_change_taken_as_resolved": "17%"}}, "failed": {"Tauc gap, between like materials": "an error in a change of 29%, against a bar of 9% and 24% for predicting no change"}}, "density_g_per_cm3": {"mean": 5.282, "standard_error": 0.021, "cells": 6}, "youngs_modulus_gpa": null, "refractive_index": {"mean": 4.241, "standard_error": 0.063, "cells": 6}, "tauc_gap_ev": {"mean": 0.491, "standard_error": 0.068, "cells": 6}, "mean_coordination": {"mean": 2.993, "standard_error": 0.023, "cells": 6}, "mean_bond_length_angstrom": {"mean": 2.624, "standard_error": 0.009, "cells": 6}, "formation_energy_ev_per_atom": {"mean": -0.002, "standard_error": 0.003, "cells": 6}, "reuss_lower_bound_on_youngs_modulus_gpa": null, "neighbours": {"Ge": {"Ge": {"number": 0.966, "median_distance_angstrom": 2.537}, "Se": {"number": 0.942, "median_distance_angstrom": 2.502}, "Te": {"number": 1.622, "median_distance_angstrom": 2.72}}, "Se": {"Ge": {"number": 2.43, "median_distance_angstrom": 2.502}}, "Te": {"Ge": {"number": 2.484, "median_distance_angstrom": 2.72}, "Te": {"number": 0.021, "median_distance_angstrom": 2.971}}}, "spectrum": {"note": "Near and below the gap it includes the defect states that so fast a quench leaves. There one cell's transition can dominate, and so coarse a mesh can exaggerate it. Points that those lowest transitions dominate are left out.", "photon_energy_ev": [1.0, 1.5, 2.0, 2.5, 3.0, 3.5], "epsilon_2": [7.22, 9.443, 11.836, 13.561, 14.813, 15.197]}, "each_cells_hse06_gap_between_levels_at_gamma_ev": [0.398, 0.798, 0.495, null, 0.54, 0.536], "hse06_shift_of_the_spectrum_ev": 0.267, "each_cells_refractive_index": [4.277, 4.016, 4.429, 4.351, 4.288, 4.313], "notes_on_the_results": {"why_null": "Values of youngs_modulus_gpa and reuss_lower_bound_on_youngs_modulus_gpa that aren't known to be sound are left out.", "remarks": ["1 of the 6 melts showed Bragg peaks at first, and ended amorphous only when cooled again, faster.", "Cell 1 gave no response to a field. As VASP had left it, its gap in r²SCAN is under 0.25 eV, which is too narrow for a finite field.", "Cell 2 gave no response to a field. As VASP had left it, its gap in r²SCAN is under 0.25 eV on the spectrum's finer mesh, which is too narrow for a finite field, and its response is left out.", "Cell 3 gave no response to a field. As VASP had left it, its gap in r²SCAN is under 0.25 eV, which is too narrow for a finite field.", "Cell 4 gave no response to a field. As VASP had left it, its gap in r²SCAN is under 0.25 eV, which is too narrow for a finite field.", "HSE06's highest filled and lowest empty levels at Γ may be a defect's.", "HSE06's shift is how much further apart it puts the six levels on each side of the gap, on average, than r²SCAN does.", "Tauc's line is fitted to the cells' mean r²SCAN spectrum of independent electrons, raised by HSE06's shift, where α is 100,000 to 400,000 cm⁻¹.", "The cells that have a spectrum have a mean density of 5.282 g/cm³.", "These cells' mean spectrum absorbs at the index's wavelength (α is about 70,000 cm⁻¹), so that figure is the real part."]}, "run_times": ["melt and quench on a learned NEP in LAMMPS, and an anneal on PET-MAD-S 1.6, 6 runs (100 atoms): 1,117 to 1,456 s each on 4 vCPUs (AMD EPYC).", "r²SCAN+rVV10 relaxation in our DFT code, 6 runs (100 atoms): 59 to 103 s each on 8 vCPUs (AMD EPYC).", "r²SCAN optical spectrum and HSE06 levels in our DFT code, 6 runs (100 atoms): 125 to 162 s each on 16 vCPUs (AMD EPYC)."]}